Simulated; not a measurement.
{"formula": "K2S", "space_group": "Fm-3m", "property": "band gap", "method": {"name": "HSE06, without phonons or spin–orbit coupling, but for the values that name the coupling", "program": "dft", "known_error": "In our tests on 150 semiconductors to which it gave 1 to 4 eV, HSE06 missed the measured gap by 0.3 eV on average, and was up to about 1 eV too narrow in ionic ones."}, "values": {"band_gap_eV": 3.36, "gap_type": "indirect", "valence_top_at": "X", "conduction_bottom_at": "Γ", "least_direct_gap_eV": 3.57, "least_direct_gap_at": "Γ", "band_gap_with_spin_orbit_eV": 3.34}, "structure": {"cell": {"a": 7.358}, "sites": [["K", "8c", 0.25, 0.25, 0.25], ["S", "4a", 0, 0, 0]], "relaxed_in": "r²SCAN+rVV10", "starting_structure": "a measured one from the Crystallography Open Database"}, "ground_state": {"method": "r²SCAN+rVV10", "program": "dft", "energy_above_hull_meV_per_atom": 0, "band_gap_eV": 2.69, "magnetic_order": "none"}, "notes_on_the_results": {"notes": ["The gap with spin–orbit coupling is HSE06's, less the 0.02 eV that the coupling takes from the gap in r²SCAN on this structure."]}, "run_times": {"this_property": ["HSE06 single point with band energies (3 atoms, 5×5×5 k-mesh, bands at 3 k-points): 7 s on 16 vCPUs (AMD EPYC).", "r²SCAN single point, 2 runs (3 atoms): 4 s (5×5×5 k-mesh) and 4 s (7×7×7 k-mesh) on 4 vCPUs (AMD EPYC).", "r²SCAN single point with band energies, 2 runs (3 atoms, 5×5×5 k-mesh): 4 s (bands at 30 k-points) and 4 s (bands at 5 k-points) on 4 vCPUs (AMD EPYC).", "r²SCAN+SOC single point with band energies (3 atoms, 5×5×5 k-mesh, with a search for the band edges over many further k-points): 5 s on 4 vCPUs (AMD EPYC).", "Together these used 3.3 vCPU-minutes.", "Of these, the runs added for a study of the band edges with spin–orbit coupling (methods run: r²SCAN, r²SCAN+SOC) used 84 vCPU-seconds.", "A calculation may also rest on runs that weren't added for it."]}}